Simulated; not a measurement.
{"formula": "Cs3KCo2Br8", "space_group": "P-3m1", "property": "effective masses", "method": {"name": "r²SCAN+U+rVV10 without spin–orbit coupling or phonons, as the bare bands' conductivity masses, averaged over each edge's carriers at 300 K", "program": "The DFT code and BoltzTraP2 26.3.1"}, "notes": ["A carrier's mass is the harmonic mean over directions.", "The distance to the next band is the least at one k-point, among the states within 0.1 eV of the edge.", "The masses are averaged over magnetic domains.", "The moments are held in their order, which a real crystal may have lost at 300 K. Another order, even of nearly the same energy, can halve or double a heavy mass.", "Values are capped at 50 mₑ. A heavier mass is only rough, and the interpolation's noise can make it far too light.", "These masses can depend strongly on the U, and with the same U two codes differed by a quarter in one of our tests. Real carriers in such a crystal may hop as small polarons, which are left out.", "The remaining notes are on the crystal's structure and ground state.", "In our tests on five chlorides and bromides, the gap in r²SCAN with a U was up to 1.5 eV too narrow.", "r²SCAN+U+rVV10 can choose the wrong magnetic order, or give one to a crystal that really has none."], "caution": "Some of these results are doubtful; see the notes after them.", "structure": {"cell": {"a": 7.79, "c": 10.057}, "sites": [["Cs", "1a", 0, 0, 0], ["Cs", "2d", "1/3", "2/3", 0.378], ["K", "1b", 0, 0, 0.5], ["Co", "2d", "1/3", "2/3", 0.8013], ["Br", "2d", "1/3", "2/3", 0.0361], ["Br", "6i", 0.1703, 0.8297, 0.7021]], "relaxed_in": "r²SCAN+U+rVV10 (U = 2.3 eV on Co)", "starting_structure": "a calculated one from the Alexandria database"}, "values": {"electron_mass_mₑ": 24, "electron_masses_by_direction_mₑ": {"in the ab plane": 23, "along c": 27}, "electron_density_of_states_mass_mₑ": 8.6, "effective_density_of_conduction_states_at_300_K_per_cm3": 6.3e+20, "distance_to_the_next_conduction_band_of_its_spin_eV": 0.0, "hole_mass_mₑ": 35, "hole_masses_by_direction_mₑ": {"in the ab plane": 24, "along c": "over 50"}, "hole_density_of_states_mass_mₑ": 19, "effective_density_of_valence_states_at_300_K_per_cm3": 2e+21, "distance_to_the_next_valence_band_of_its_spin_eV": 0.0}, "ground_state": {"method": "r²SCAN+U+rVV10", "program": "dft", "energy_above_hull_meV_per_atom": 44, "magnetic_order": "antiferromagnetic"}, "notes_on_the_results": {"notes": ["Holes: 23.9 mₑ in the ab plane and 350 along c, with a harmonic mean of 34.7. Their density-of-states mass, with all bands and valleys, is 18.6 mₑ. At the edge's own wavevector, the next band of its spin lies 0.03 eV lower. Among the states within 0.1 eV of the edge, that vertical distance falls to zero.", "The magnetic cell is twice as large as the crystal's primitive cell. That folds the bands, so the next band can be the same one, brought from another wavevector.", "A check of the slopes at some points suggests that the interpolation makes the holes about 8% too heavy."], "on_the_method": {"known_error": "We have no test on magnets or on bands as narrow as its electrons' and holes', whose masses depend strongly on the functional and the U, and whose real carriers often hop as small polarons."}}, "run_times": {"this_property": ["r²SCAN+U+rVV10 single point with band energies, 8 runs (28 atoms, 72 k-points, spin-polarised): from 78 s (bands at 1 k-point) to 7.2 min (bands at 117 k-points) on 16 vCPUs, summing to 25 min.", "BoltzTraP2, band interpolation and Boltzmann transport (28 atoms, 38 bands, 156 irreducible k-points): 4 s on 4 vCPUs (AMD EPYC).", "Together these used 6.8 vCPU-hours."]}}